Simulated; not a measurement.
{"formula": "La8IrAg2", "space_group": "C2/m", "property": "plasma frequency and Fermi velocity", "method": {"name": "r²SCAN", "program": "The DFT code and BoltzTraP2 26.3.1", "known_error": "In our tests on 28 metals, its plasma frequencies missed the measured ones by 13% in the median and were mostly too high, most of all in the magnets Fe and FeSn, at 1.7 and 2.6 times the measured."}, "notes": ["BoltzTraP2 interpolated the bands from 1334 irreducible k-points. The sums over the Fermi surface are at 300 K, without spin–orbit coupling. The plasma frequency is Drude's, unscreened. All electrons are taken to have one mean free path λ, which isn't calculated. Correlations that make electrons heavier are left out."], "values": {"plasma_frequency_eV": 2.17, "rms_fermi_velocity_1e5_m_per_s": 2.38, "resistivity_times_mean_free_path_1e-16_ohm_m2": 27.0, "lowest_plasma_frequency_eV": 2.0, "highest_plasma_frequency_eV": 2.47, "resistivity_times_mean_free_path_along_best_axis_1e-16_ohm_m2": 21.7, "resistivity_times_mean_free_path_along_worst_axis_1e-16_ohm_m2": 31.9}, "structure": {"cell": {"a": 19.031, "b": 5.449, "c": 7.017, "beta": 110.53}, "sites": [["La", "4i", 0.0885, 0, 0.443], ["La", "4i", 0.1634, 0, 0.0092], ["La", "4i", 0.2944, 0, 0.6689], ["La", "4i", 0.4794, 0, 0.1952], ["Ir", "2a", 0, 0, 0], ["Ag", "4i", 0.332, 0, 0.2711]], "relaxed_in": "r²SCAN", "starting_structure": "a calculated one from the Alexandria database"}, "ground_state": {"method": "r²SCAN", "program": "dft", "energy_above_hull_meV_per_atom": 49, "magnetic_order": "none"}, "notes_on_the_results": {"notes": ["The plasma frequency is 2.47 eV at 11° from c, 2.01 along b and 2.00 at 11° from the normal to the bc plane, with a root mean square of 2.17. On their own k-mesh, these sums have 0.98 states per eV and atom at the Fermi level.", "The resistivity times λ is 21.7 × 10⁻¹⁶ Ω m² at 19° from c, 29.8 along b and 31.9 at 19° from the normal to the bc plane, with a harmonic mean of 27.0."]}, "run_times": {"this_property": ["r²SCAN single point with band energies, 7 runs (11 atoms, 144 k-points): from 11 s (bands at 70 k-points) to 3.0 min (bands at 320 k-points) on 16 vCPUs, summing to 6.3 min.", "BoltzTraP2, band interpolation and Boltzmann transport, 4 runs (11 atoms, 8 bands): from 3 s (70 irreducible k-points) to 10 s (1,334 irreducible k-points) on 4 vCPUs (AMD EPYC), summing to 21 s.", "Together these used 1.7 vCPU-hours."]}}